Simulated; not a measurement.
{"formula": "LaY2Rh2", "space_group": "Cmcm", "property": "orbital make-up of the electronic states", "method": {"name": "r²SCAN, with Löwdin's projections of the states", "program": "our DFT code", "known_error": "In our tests on 61 crystals, our DFT code and VASP agreed within 0.05 eV on a centre and 1 point on a share nine times in ten, but another choice of orbitals often changes a share by 10 to 60% of itself, and typically moves a centre by 0.1 eV, or by 0.3 for an early metal's d and 0.7 for a metal's p."}, "notes": ["Our DFT code projects the states on free atoms' orbitals, made orthogonal by Löwdin's method, and our own script averages over energy, so counts and shares are approximate.", "A shell's centre is the mean energy of the middle 80% of its filled states, over all its element's atoms, and its marks are the means around their 10% and 90% points. Its count includes its share of the bonds, so a formally empty shell has one too.", "Energies are from the Fermi level, and states are counted down to −12 eV, or −17 for La 5d and Y 4d. A shell may have gaps between its marks, so its centre is a mean and needn't be a level. Weight in a distant band can pull a mark far out, and the centre too.", "Densities of states are of both spins, and are converged to about 5%, except beside narrow peaks and in dips. Those at the Fermi level are averaged over about 0.1 eV, so beside a steep edge they take in its tail.", "The rest of the states lies in shells that aren't named, such as most elements' outer s, or in no orbital, as between the atoms. Most metals' empty p shells aren't projected on, so their neighbours' counts and shares take in part of that weight.", "The d shells of La and Y are wide enough to take in part of the neighbours' states, so their weight in the filled states and at the Fermi level can be too high.", "The f shell of La is empty in the free atom, so its count is mixed in from other states, and its weight in the filled states and at the Fermi level depends much on the projection."], "values": {"filled_shells": {"La 5d": {"electrons_per_atom": 2.2, "centre_eV": -2.28, "lower_mark_eV": -3.4, "upper_mark_eV": -0.5}, "La 4f": {"electrons_per_atom": 0.2, "centre_eV": -2.21, "lower_mark_eV": -3.1, "upper_mark_eV": -0.6}, "Y 4d": {"electrons_per_atom": 1.8, "centre_eV": -2.09, "lower_mark_eV": -3.4, "upper_mark_eV": -0.4}, "Rh 4d": {"electrons_per_atom": 8.4, "centre_eV": -2.57, "lower_mark_eV": -3.3, "upper_mark_eV": -1.8}}, "states_at_the_fermi_level_per_eV_per_atom": 0.68, "mean_states_per_eV_per_atom_in_ranges_from_the_fermi_level": {"−1.5 to 0 eV": 0.47, "−0.3 to 0 eV": 0.55, "0 to 0.3 eV": 0.73, "0 to 1.5 eV": 1.03}, "shares_at_the_fermi_level_percent": {"Y 4d": 44, "La 5d": 19, "Rh 4d": 11, "La 4f": 2, "the rest": 23}, "states_at_the_fermi_level_per_eV_per_atom_of_its_element": {"La 5d": 0.65, "La 4f": 0.074, "Y 4d": 0.75, "Rh 4d": 0.19}}, "structure": {"cell": {"a": 3.864, "b": 13.215, "c": 9.978}, "sites": [["La", "4c", 0, 0.0961, 0.25], ["Y", "8f", 0, 0.355, 0.0699], ["Rh", "4a", 0, 0, 0], ["Rh", "4c", 0, 0.7555, 0.25]], "relaxed_in": "r²SCAN", "starting_structure": "a calculated one from the Alexandria database"}, "ground_state": {"method": "r²SCAN", "program": "our DFT code", "energy_above_hull_meV_per_atom": 64, "magnetic_order": "none"}, "notes_on_the_results": {"notes": ["Within 1.5 eV of the Fermi level the density of states, per eV and atom and averaged over about 0.1 eV, is highest (1.76) at +1.40 eV. Within 1.5 eV of the Fermi level it is lowest (0.28) at −0.40 eV."]}, "run_times": {"this_property": ["Our DFT code, r²SCAN single point with density of states (10 atoms, 400 k-points, 2,268-point k-mesh for the density of states): 32 s on 16 vCPUs (AMD EPYC)."]}}